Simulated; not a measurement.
{"formula": "BiGaO3", "space_group": "Pmc2_1", "property": "Pockels effect", "method": {"name": "r²SCAN perturbation theory for χ⁽²⁾, the Raman tensors, the Born charges and the vibrations at Γ, in a clamped cell at 0 K and at low optical frequency", "program": "The DFT code, with our own scripts for combining those by Veithen, Gonze and Ghosez's formula", "known_error": "In our tests on ten bulk crystals with gaps over 1.5 eV in r²SCAN, a main entry was typically 16% from the measured one and 0.6 to 1.3 times it, but three or four times off against films of AlN and GaN, and other entries were rougher."}, "notes": ["r is in Voigt's notation, with x, y and z along a, b and c. Symmetry gives the entries that aren't listed, and all change sign in the inverted crystal.", "Each largest value is over all polarisations of the light and directions of the field. The field's sense, which isn't given, is the one that makes r positive, and its parts' signs follow that.", "A field E changes the refractive index n by −n³rE/2.", "Where a cation has a lone pair, as Pb, Bi and Sn can, r²SCAN can greatly overstate the polar distortion, as it did in PbTiO₃ and Sn₂P₂S₆.", "The tests that give the known error had no compound of Bi.", "The values leave out spin–orbit coupling.", "The remaining notes are on the crystal's structure and ground state.", "With spin–orbit coupling a gap in r²SCAN is usually too narrow, so it needn't be nearer the real one than the gap without."], "caution": "The crystal's structure or ground state is in some doubt; see the notes after the results.", "values": {"largest_r_pm_per_V": 13.6, "largest_n3r_pm_per_V": 162, "largest_n3r_over_the_permittivity_along_the_field_pm_per_V": 5.17, "of_the_largest_r": {"light_polarised": "at θ = 41° from z and φ = 0° from x", "field": "at θ = 65° from z and φ = 0° from x", "electrons_part_pm_per_V": 0.31, "ions_part_pm_per_V": 13.3, "clamped_permittivity_along_the_field": 97.5, "vibrations_that_give_most": [{"frequency_cm-1": 67, "part_pm_per_V": 10.4, "kinetic_energy": "35% on Bi, 34% on O and 30% on Ga"}]}, "of_the_largest_n3r_over_the_permittivity": {"light_polarised": "along c", "field": "along c", "refractive_index": 2.195, "r_pm_per_V": 8.72, "electrons_part_pm_per_V": 1.17, "ions_part_pm_per_V": 7.55, "clamped_permittivity_along_the_field": 17.8, "vibrations_that_give_most": [{"frequency_cm-1": 313, "part_pm_per_V": 3.71, "kinetic_energy": "74% on O and 17% on Ga"}, {"frequency_cm-1": 62, "part_pm_per_V": 2.21, "kinetic_energy": "81% on Bi and 12% on Ga"}]}, "r_pm_per_V": {"r51": 12.5, "r33": 8.72, "r42": 2.47, "r23": 1.8, "r13": 1.76}, "electrons_parts_pm_per_V": {"r51": 0.03, "r33": 1.17, "r42": 0.63, "r23": 0.62, "r13": 0.03}, "ions_parts_pm_per_V": {"r51": 12.5, "r33": 7.55, "r42": 1.84, "r23": 1.18, "r13": 1.74}, "refractive_indices_for_light_polarised": {"along a": 2.39, "along b": 2.219, "along c": 2.195}}, "structure": {"cell": {"a": 3.641, "b": 5.855, "c": 6.032}, "sites": [["Bi", "2a", 0, 0.1735, 0], ["Ga", "2b", 0.5, 0.3084, 0.4327], ["O", "2a", 0, 0.2294, 0.3598], ["O", "2b", 0.5, 0.0381, 0.6175], ["O", "2b", 0.5, 0.4377, 0.1147]], "relaxed_in": "r²SCAN", "starting_structure": "a calculated one from the Alexandria database"}, "ground_state": {"method": "r²SCAN", "program": "dft", "energy_above_hull_meV_per_atom": 42, "magnetic_order": "none"}, "notes_on_the_results": {"notes": ["The electrons' response keeps r²SCAN's own gap, which is about 3.4 eV on its k-mesh, though a mesh can miss the band edges. The cell is clamped, as above its acoustic resonances, so the part that a piezoelectric strain adds is left out.", "The product n³r is largest for about the same light and field as r.", "The remaining notes are on the crystal's structure and ground state.", "Another structure of this formula, a measured one (COD 4002370) in space group Pcca, lies 26 meV per atom below the crystal.", "Without spin–orbit coupling, a wide gap in r²SCAN of an oxide of Bi is typically within about 10% of the measured edge of absorption."]}, "run_times": {"this_property": ["r²SCAN DFPT Raman tensors and χ⁽²⁾ with their ground state (10 atoms, 45 k-points, 112-point k-mesh for the density and further k-points of its own for the field's response): 22 s on 16 vCPUs (AMD EPYC).", "r²SCAN DFPT Γ-point phonons, permittivity and Born charges with their ground state (10 atoms, 72 k-points, further k-points of its own for the field's response): 18 s on 16 vCPUs (AMD EPYC).", "r²SCAN DFPT Γ-point phonons with their ground state (10 atoms, 300 k-points): 31 s on 16 vCPUs (AMD EPYC).", "Together these used 19 vCPU-minutes."]}}